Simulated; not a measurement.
{"material": "amorphous Ta₄₃Zr₃₈Ti₁₉ oxide", "family": "optical oxide films and glasses", "design": {"base": "Ta", "second": "Zr", "second_percent": 38, "third": "Ti", "third_percent": 19, "fourth": null, "fourth_percent": 0}, "nominal_atomic_percent": {"O": 68.9, "Ta": 13.37, "Ti": 5.91, "Zr": 11.82}, "method": "The learned potential PET-MAD-S 1.6 cooled 6 melts of about 102 atoms (starting temperature 4200 to 4400 K) at 91 to 97 K/ps, with its pressure corrected to DFT's, to 45% of their starting temperature, and then to 300 K in a few ps. r²SCAN+rVV10 then relaxed each glass's atoms and volume at 0 K. Springs kept the hot anions from pairing. So fast a quench leaves more disorder than a real glass has, and the composition may really crystallise or unmix. VASP then calculated the cells in r²SCAN+rVV10 at one k-point, without spin. A cell counts as relaxed if no force is over 0.15 eV/Å. A learned potential proposes how the ions follow a strain or a field, and directions in which it slides are pinned. That can leave one cell's modulus a fifth too high. The moduli are Voigt's averages, an upper bound. Neighbours are counted within 1.32 times the cation's usual distance to its three nearest anions, and their means are over the cations. The mean bond length averages each kind of bond's median. The formation energy is from the elements' crystals and molecules, whose runs had their own cutoff and k-meshes, with no correction. The electrons' responses are plain r²SCAN's. The spectrum is of independent electrons on a finer mesh, with the empty bands raised by HSE06's shift. Tauc's line is fitted where α is 30,000 to 200,000 per cm, and no gap is given where it ends well below the cells' lowest transitions. The index is at 633 nm, from ε∞ in a finite field, with that spectrum's dispersion.", "check_against_measurements": {"summary": "Against measurements on dense films and bulk glasses of oxides and oxynitrides, this method's mean error, and its root-mean-square error in a change, were: density 1% low and 5% (45 cases); Young's modulus 18% low and 21% (29 cases); index 1% high and 3% (34 cases); dielectric constant κ 3% low and 37% (76 cases); Tauc gap 13% low and 23% (31 cases, and 1 with no value). Over amorphous materials of all sorts, they were 1% high and 2% for 50 bond lengths, and 1% high and 13% for 53 coordination numbers. No formation energy or thermal conductivity was compared.", "properties": {"density": {"bar": "met", "least_change_taken_as_resolved": "12%"}, "Young's modulus": {"bar": "missed, with an error in a change of 21% (23% among films), against a bar of 11% and 64% for predicting no change", "least_change_taken_as_resolved": "26%"}, "refractive index": {"bar": "missed, with an error in a change of 4.1% among films, against a bar of 3.5% and 19% for predicting no change", "least_change_taken_as_resolved": "7%"}, "dielectric constant κ": {"bar": "missed, with an error in a change of 37% (45% among films), against a bar of 15% and 90% for predicting no change", "least_change_taken_as_resolved": "57%"}, "Tauc gap": {"bar": "missed, with an error in a change of 23%, against a bar of 9% and 39% for predicting no change", "least_change_taken_as_resolved": "26%"}, "mean bond length": {"bar": "missed, with an error in a change of 2.7% among films, against a bar of 2% and 22% for predicting no change", "least_change_taken_as_resolved": "4%"}, "mean coordination number": {"bar": "missed, with an error in a change of 13% (15% among films), against a bar of 10% and 69% for predicting no change", "least_change_taken_as_resolved": "17%"}}}, "known_limit": "In the comparison with measurements, five of nine films with much La or Zr had a calculated κ of 1.6 to 1.8 times the measured one, though two of LaLuO₃ had a third too little. So a rise in κ that comes from adding either may not be real.", "density_g_per_cm3": {"mean": 6.494, "standard_error": 0.049, "cells": 6}, "youngs_modulus_gpa": {"mean": 105.975, "standard_error": 6.852, "cells": 6}, "refractive_index": {"mean": 2.214, "standard_error": 0.014, "cells": 4}, "static_dielectric_constant": {"mean": 23.807, "standard_error": 1.182, "cells": 4}, "tauc_gap_ev": {"mean": 4.427, "standard_error": 0.054, "cells": 4}, "mean_coordination": {"mean": 6.058, "standard_error": 0.065, "cells": 6}, "mean_bond_length_angstrom": {"mean": 2.035, "standard_error": 0.003, "cells": 6}, "formation_energy_ev_per_atom": {"mean": -3.301, "standard_error": 0.007, "cells": 6}, "reuss_lower_bound_on_youngs_modulus_gpa": 81.899, "neighbours": {"O": {"Ta": {"number": 1.157, "median_distance_angstrom": 1.979}, "Ti": {"number": 0.461, "median_distance_angstrom": 1.929}, "Zr": {"number": 1.116, "median_distance_angstrom": 2.138}}, "Ta": {"O": {"number": 5.939, "median_distance_angstrom": 1.979}}, "Ti": {"O": {"number": 5.389, "median_distance_angstrom": 1.929}}, "Zr": {"O": {"number": 6.528, "median_distance_angstrom": 2.138}}}, "spectrum": {"note": "Near and below the gap it includes the defect states that so fast a quench leaves.", "photon_energy_ev": [3.4, 3.9, 4.4, 4.9, 5.4, 5.9, 6.4, 6.9, 7.4], "epsilon_2": [0.0, 0.0, 0.051, 0.481, 1.766, 3.517, 4.954, 5.867, 5.961]}, "notes_on_the_results": {"remarks": ["HSE06's highest filled and lowest empty levels at Γ, which may be a defect's, lie 4.50, 4.30, 4.23, 4.49 eV apart in the cells. It puts the six levels on each side of the gap 1.19 eV further apart, on average, than r²SCAN does.", "Tauc's line is fitted to the cells' mean r²SCAN spectrum of independent electrons, raised by that much, where α is 30,000 to 200,000 cm⁻¹. α first reaches 10,000 cm⁻¹ at 4.65 eV and 100,000 cm⁻¹ at 5.20 eV.", "The cells' own indices are 2.208, 2.240, 2.175, 2.231, and those cells' mean density is 6.498 g/cm³."]}, "run_times": ["melt and quench on the learned potential PET-MAD-S 1.6 (with VASP's single points, to correct its pressure), 6 runs (96 to 103 atoms): 5,026 to 6,071 s each on 4 vCPUs (AMD EPYC, Intel Xeon).", "r²SCAN+rVV10 relaxation in VASP, 6 runs (96 to 103 atoms): 363 to 1,959 s each on 16 vCPUs (AMD EPYC, Intel Xeon).", "r²SCAN response to a field in VASP, 4 runs (96 to 103 atoms): 1,404 to 3,561 s each on 16 vCPUs (AMD EPYC, Intel Xeon).", "r²SCAN+rVV10 force constants in VASP, 4 runs (96 to 103 atoms): 602 to 1,223 s each on 16 vCPUs (AMD EPYC, Intel Xeon).", "r²SCAN+rVV10 elastic constants in VASP, 6 runs (96 to 103 atoms): 1,070 to 2,890 s each on 16 vCPUs (AMD EPYC, Intel Xeon).", "HSE06 levels in VASP, 4 runs (96 to 103 atoms): 188 to 369 s each on 16 vCPUs (AMD EPYC, Intel Xeon).", "r²SCAN optical spectrum in VASP, 4 runs (96 to 103 atoms): 704 to 1,036 s each on 16 vCPUs (AMD EPYC, Intel Xeon)."]}